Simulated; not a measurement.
{"fragment": "Br", "formula": "Br", "face": "ZrSi₂(021)", "about": "Part of a network of reactions for the thermal atomic layer deposition of ZrSi2 on itself. The slab was cut from the crystal at rev-vdW-DF2's lattice (a = 3.698, b = 14.789, c = 3.674 Å), and is 8.9 Å thick, with its lowest 56% of atoms held and Si outermost. In rev-vdW-DF2 it had the lowest surface energy, by only 2.8%, of 36 endings of 9 low-index faces that aren't polar, each in its smallest cell, at chemical potentials midway between those of the film's equilibria with its two neighbouring solids. In rev-vdW-DF2's tests of this slab with Cl, CO and an adatom, a finer k-mesh than the energies' moved an energy of adsorption by up to 0.02 eV (1.3%), a wider cell (where the site was the same) by 0.03 eV (2.3%), and more held layers by 0.10 eV (7.1%), where the percentages are of those energies' mean size. By rev-vdW-DF2's static energies this ending would take up more Si even at the film's Si-poor limit, so a lone fragment here binds to a face that would probably be partly covered.", "method": "Plane-wave PAW DFT. rev-vdW-DF2 made the structures and vibrations, from starts that learned potentials proposed, and r²SCAN+rVV10, optB88-vdW and RPBE are single points on those structures. optB88-vdW is close kin to rev-vdW-DF2, so their agreement shows little, and RPBE has no dispersion, so it binds large fragments too weakly. A star marks what is adsorbed. Each fragment is alone in its cell on a clean face, where a film that grows is crowded and rough. Energies are electronic, with no zero-point energy unless they say so. The slab is Zr18Si36, with its lowest 30 atoms held, in a cell of 0.92 nm² by 22.5 Å, with a dipole correction. Its k-mesh is 2×2 shifted for structures and 3×3 for energies, which are extrapolated from a Gaussian smearing of 0.2 eV. Each energy had a search for lower electronic states. rev-vdW-DF2's also tested for a magnet, and the other methods have spin only where it found one. Free molecules and solids were relaxed in rev-vdW-DF2 too, in cells and meshes of their own, and each method has one cutoff for them and the slab. Atoms count as bonded within 1.22 times the sum of their covalent radii plus 0.1 Å, and hollows of different stacking aren't told apart. Wavenumbers are with the slab held still, so by the reduced mass the stretch of a bond to one of its atoms is too low, by up to about half where that atom is much the lighter.", "search": "The learned potential PET-MAD relaxed 32 starts, which were made by docking it at random sites. Another learned potential relaxed 48 more starts. DFT relaxed 2 of the proposed structures.", "known_errors": ["Against 9 binding energies of H, O and small molecules on Ru, Rh and Ir, derived from measurements, the mean absolute error was 0.33 eV (29% of the mean size) in rev-vdW-DF2, 0.49 (43%) in r²SCAN+rVV10, 0.33 (29%) in optB88-vdW and 0.29 (25%) in RPBE. In rev-vdW-DF2, all of them were too strong. RPBE's error is mostly that of NH₃ and two alkanes, which it binds too weakly or not at all. In rev-vdW-DF2, 7 differences between them of over 0.2 eV (0.61 on average) were 25% off, and 100% had the right sign. So rev-vdW-DF2 missed our pass mark (0.2 eV and 25%, with differences under 50% off and 85% right in sign). Trends between faces are barely tested. No measured case had a halogen, a precursor or a large ligand, or was on Mo or a compound.", "A random 75 early fragments were searched again, about three times as hard and from another seed. In rev-vdW-DF2 that found a state over 0.1 eV lower (3% of a mean formation energy) in 6 of them, by at most 0.8 eV. The larger ones among them had had about 50 to 65 starts on PET-MAD, where later ones have 112."], "adsorption_energy_eV": {"reaction": "Br(g) → Br*", "unpaired_electrons_in_the_gas": 1, "rev-vdW-DF2": -3.48, "r²SCAN+rVV10": -3.6, "optB88-vdW": -3.44, "RPBE": -2.93, "range": "0.67 eV, 20% of their mean size (0.16 eV without RPBE)", "signs": "agree"}, "formation_energy_eV": {"reaction": "HBr(g) → Br* + 0.5 H2(g)", "rev-vdW-DF2": -1.8, "r²SCAN+rVV10": -1.91, "optB88-vdW": -1.82, "RPBE": -1.34, "range": "0.57 eV, 33% of their mean size (0.11 eV without RPBE)", "signs": "agree"}, "desorption": {"about": "Whole, by detailed balance with an ideal gas, assuming that every collision sticks with no barrier, on 15 sites a nm². It may react sooner. The adsorbate's atoms vibrate harmonically on a rigid slab, with imaginary modes and those under 50 cm⁻¹ raised to that, which understates the entropy of what is loosely bound.", "°C": [200, 300, 400], "rev-vdW-DF2_zero_point_change_on_adsorbing_eV": 0.02, "free_energy_of_adsorption_at_10_Pa_eV": {"rev-vdW-DF2": [-2.48, -2.28, -2.07], "r²SCAN+rVV10": [-2.6, -2.39, -2.19], "optB88-vdW": [-2.44, -2.24, -2.03], "RPBE": [-1.93, -1.73, -1.52]}, "log10_rate_constant_per_s": {"rev-vdW-DF2": [-22.5, -16.1, -11.6], "r²SCAN+rVV10": [-23.7, -17.1, -12.5], "optB88-vdW": [-22.1, -15.8, -11.3], "RPBE": [-16.6, -11.3, -7.5], "range": [7.1, 5.8, 5.0], "range_without_RPBE": [1.6, 1.3, 1.2]}}, "in_rev-vdW-DF2": {"bonded": "Br to 1 Si and 1 Zr", "bonds_to_the_slab_Å": {"Br1–Si(s)": [2.37], "Br1–Zr(s)": [2.83]}, "bader_charge_e": -0.6, "work_function_eV": {"clean": 4.95, "with_it": 4.83}, "d_band_centre_of_the_bonded_atoms_when_clean_eV": 1.31, "largest_move_of_a_slab_atom_Å": 0.29, "wavenumbers_cm-1": "57 90 170", "poses_and_their_eV_above_it_on_the_structures_mesh": [["Br to 1 Si and 1 Zr", 0.0], ["Br to 1 Si and 2 Zr", 0.33]], "structure_Å": "Br1 0.00 0.00 1.33; Zr(s) -1.24 0.85 -1.06; Si(s) 1.09 -0.72 -0.64"}, "run_times": ["a search for a fragment's poses with the learned potential PET-MAD (55 atoms): 36 s on 16 vCPUs (AMD EPYC).", "relaxations with a learned potential, and not DFT (55 atoms): 3 s on one shared H100.", "rev-vdW-DF2 relaxation of a slab, 3 runs (54 to 55 atoms): 18 to 79 s each on 16 vCPUs (AMD EPYC, Intel Xeon).", "rev-vdW-DF2 single point on a slab, with a search for lower electronic states, 3 runs (54 to 55 atoms): 11 to 236 s each on 16 vCPUs (AMD EPYC, Intel Xeon).", "r²SCAN+rVV10 single point on a slab, with a search for lower electronic states, 2 runs (54 to 55 atoms): 40 to 125 s each on 16 vCPUs (AMD EPYC, Intel Xeon).", "optB88-vdW single point on a slab, with a search for lower electronic states, 2 runs (54 to 55 atoms): 19 to 50 s each on 16 vCPUs (AMD EPYC, Intel Xeon).", "RPBE single point on a slab, with a search for lower electronic states, 2 runs (54 to 55 atoms): 12 to 42 s each on 16 vCPUs (AMD EPYC, Intel Xeon).", "rev-vdW-DF2 force constants of an adsorbate by finite differences in the DFT code (55 atoms): 73 s on 16 vCPUs (Intel Xeon)."]}